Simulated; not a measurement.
{"film": "amorphous In–Ga–Zn oxide (In:Ga:Zn = 2:1:2)", "defect": "one H in an oxygen vacancy", "method": "Plane-wave PAW DFT in VASP 6.6.1, with the potentials In_d, Ga_d_GW, Zn, O and H, at 450 eV, in a periodic amorphous cell of about 72 metal atoms, made self-consistent at the one k-point (¼, ¼, ¼). Each run begins with a rough one in PBEsol, which in a charged cell gives a BRMIX warning, as it starts from neutral atoms. Every run is a single point at a structure that r²SCAN relaxed in our DFT code, in a cell that a learned potential had quenched. A defect's structure is a minimum from a search about one site. It needn't be the lowest there, nor its charge the stable one. The cell has one defect for about 100 O, and a uniform background cancels any charge. Its O are matched to the perfect film's by the least movement, which also names any vacant site, and a distance from the defect is from the nearest of that site and its H. r²SCAN and LAK are meta-GGAs, and HSE06 is a screened hybrid. A quadrupole coupling, as NMR sees it, is C_Q = eQV_zz/h, where V_zz is the largest principal value in size of the electric field gradient at the nucleus, with the atoms at rest and no spin. η is that tensor's asymmetry, from 0 to 1, and near 1 the sign of C_Q means little. Q is 2.85783 for ²H, −25.58 for ¹⁷O, 772 for ¹¹⁵In, 107 for ⁷¹Ga and 122 for ⁶⁷Zn, in mb (Pyykkö, Mol. Phys. 116, 1328, 2018), the last good to 8%. The cores are frozen, so their polarisation is left out. The atoms described are any H, any hydroxyl's O, the nearest metal to any H on metal and, where electrons are trapped, the nearby metal or pair of metals whose spheres gain most s electrons in r²SCAN. Beside an H, those must also match the metals that hold the electrons in our DFT code. If that leaves no O or no metal, the most changed one is added, which is that within 4 Å whose 1s level the defect moves most, up or down. In, Ga and Zn count as bonded to O within 2.65, 2.35 and 2.5 Å, and to H within 2.45, 2.2 and 2.25, and H to O within 1.3.", "film's_making": "The film is modelled by 7 cubic, periodic and stoichiometric cells of 161 atoms, with no surface and no hydrogen of their own. A learned potential cooled each from a melt, at 10 K/ps from 1,900 to 700 K, at no pressure. 1 more of this film's cells was dropped for beginning to crystallise. r²SCAN relaxed the cells to zero pressure, though a cube keeps a shear stress of about 1 GPa, and aged them: it put a vacancy (neutral, and +2) or a proton at each O, or a hydride beside each metal atom, relaxed, undid that and relaxed again, and kept any form that was over 0.04 eV lower with no O–O or metal–metal bond. A wider search can still find lower ones. A sputtered or ALD film isn't made so, and its structure may differ.", "known_errors": "Against PySCF's r²SCAN with all electrons in 11 small molecules, the gradients at In, Ga and Zn were on average 10 to 12% too small with the usual potentials, and 2 to 4% with semicore ones, which free the next s and p shells. With either they were about 4% too small at O, and 3% too large at H. In four cells of amorphous InGaZnO₄, semicore potentials raised In's by 10%, Ga's by 9% and Zn's by 4%. No value here is corrected for that. In five defects' cells with the usual potentials, a cutoff of 600 eV or four k-points moved an element's in r²SCAN by under 1% on average. No larger cell was tried, and no second code has repeated a film.", "lab_check": "Against seven measured couplings of Zn, Ga and O in crystalline oxides and hydroxides, r²SCAN's median miss was 20%, which misses our bar of 15%, LAK's 20% and HSE06's 18%. r²SCAN's were 20 to 26% too small at three Ga, 43% at the one Zn, and up to 17% too large at three O. With semicore potentials, which we tried afterwards, its median miss was 18%. We found none at In or H, or in a film.", "series": "Quadrupole couplings: single H atoms in oxygen vacancies in amorphous In–Ga–Zn oxide (In:Ga:Zn = 2:1:2)", "cell": {"name": "cell 7, site 105, from a later search", "atoms_with_no_defect": "In28 Ga14 Zn28 O91", "side_Å": 12.69, "film's_density_g/cm³": 6.03}, "charge": "−1", "hydrogen_is": "H on metal", "metals_about_the_vacant_site_in_the_perfect_film": "In2Zn", "atoms_within_4_Å_of_the_defect_or_described_below,_by_their_numbers_in_this_cell,_xyz_in_Å": "the vacant site: 0.09 -1.62 -1.61; H 160: 0.00 0.00 0.00; In 0: 1.67 -1.51 -1.84; Zn 59: -0.44 1.63 0.18; Zn 42: -1.11 -1.24 0.37; In 3: -1.10 -2.32 -2.83; O 153: -2.32 -2.22 -0.86; O 127: -2.57 0.11 0.47; Zn 54: -0.43 0.97 -2.40; O 102: -1.81 -0.29 -2.84; O 76: 1.34 2.28 0.13; O 151: -0.01 -2.52 1.26; O 145: 1.56 0.72 -2.28; Ga 33: 2.59 1.22 -0.66; O 157: 2.12 -3.72 -1.16; O 82: -0.99 2.64 -1.41; O 81: -1.28 2.22 1.87; O 125: 3.13 -0.57 -0.39; Zn 45: 0.94 -3.96 0.48; O 84: 0.31 -4.21 -3.56; O 123: 2.58 -1.96 -3.75; O 80: -0.25 -2.01 -4.98; Ga 36: 1.30 -2.96 -4.60; Ga 38: -2.78 1.02 2.06; In 27: -0.09 1.23 3.53; In 23: -3.45 -0.36 -1.42; Ga 39: 1.22 -5.18 -2.22; O 154: -2.90 -3.09 -3.51; O 144: 0.11 -5.44 -0.67", "about_this_form": ["A wider search in r²SCAN has since found a lower form at this site and charge.", "Its H is bonded as at charge +1, and metals nearby trap the two further electrons. Except in Ga-rich films with no In, such forms nearly always lie over their site's form at +1 in HSE06, even with the Fermi level at the conduction edge."], "nuclei": [{"nucleus": "²H of atom 160", "is": "an H on metal", "neighbours_(and_how_many_O_each_metal_has)": "Zn at 1.70 Å (3 O), Zn at 1.71 Å (3 O); nearest O at 2.62 and 2.65 Å", "C_Q_MHz": {"r²SCAN": 0.051, "LAK": 0.052, "HSE06": 0.053}, "η": {"r²SCAN": 0.58, "LAK": 0.59, "HSE06": 0.56}}, {"nucleus": "¹⁷O of atom 127", "is": "the most changed O within 4 Å", "neighbours_(and_how_many_O_each_metal_has)": "Ga at 1.84 Å (4 O), Zn at 1.99 Å (3 O), In at 2.14 Å (5 O)", "from_the_defect_Å": 2.62, "in_the_perfect_film": "Ga at 1.90 Å (4 O), Zn at 1.96 Å (4 O), Zn at 2.02 Å (4 O), In at 2.42 Å (5 O)", "moved_from_there_Å": 0.7, "in_the_perfect_film_in_r²SCAN": {"C_Q_MHz": -1.76, "η": 0.53}, "C_Q_MHz": {"r²SCAN": 4.71, "LAK": 4.38, "HSE06": 4.89}, "η": {"r²SCAN": 0.78, "LAK": 0.78, "HSE06": 0.82}}, {"nucleus": "⁶⁷Zn of atom 59", "is": "the nearest metal to an H on metal", "neighbours": "O at 1.90, 1.96 and 1.97 Å; H at 1.70 Å; nearest metal Zn at 2.66 Å", "from_the_defect_Å": 1.7, "in_the_perfect_film": "O at 1.86, 1.90, 1.99 and 2.02 Å; nearest metal Zn at 2.71 Å", "moved_from_there_Å": 0.18, "in_the_perfect_film_in_r²SCAN": {"C_Q_MHz": 29.7, "η": 0.18}, "C_Q_MHz": {"r²SCAN": -7.8, "LAK": -7.6, "HSE06": -7.6}, "η": {"r²SCAN": 0.87, "LAK": 0.88, "HSE06": 0.87}}, {"nucleus": "¹¹⁵In of atom 0", "is": "a metal with a share of the trapped electrons", "neighbours": "O at 2.16, 2.27, 2.27 and 2.36 Å; nearest metal In at 3.04 Å", "from_the_defect_Å": 1.6, "in_the_perfect_film": "O at 2.08, 2.08, 2.13, 2.27 and 2.27 Å; nearest metal Ga at 3.04 Å", "moved_from_there_Å": 0.47, "s_electrons_gained_in_r²SCAN": 0.15, "in_the_perfect_film_in_r²SCAN": {"C_Q_MHz": 127, "η": 0.88}, "C_Q_MHz": {"r²SCAN": -144, "LAK": -162, "HSE06": -157}, "η": {"r²SCAN": 0.48, "LAK": 0.42, "HSE06": 0.48}}, {"nucleus": "¹¹⁵In of atom 3", "is": "a metal with a share of the trapped electrons", "neighbours": "O at 2.08, 2.15, 2.32, 2.33 and 2.47 Å; nearest metal In at 3.04 Å", "from_the_defect_Å": 1.84, "in_the_perfect_film": "O at 2.05, 2.09, 2.15, 2.25, 2.40 and 2.48 Å; nearest metal Ga at 3.10 Å", "moved_from_there_Å": 0.29, "s_electrons_gained_in_r²SCAN": 0.08, "in_the_perfect_film_in_r²SCAN": {"C_Q_MHz": -308, "η": 0.21}, "C_Q_MHz": {"r²SCAN": -282, "LAK": -295, "HSE06": -302}, "η": {"r²SCAN": 0.49, "LAK": 0.46, "HSE06": 0.48}}], "other_atoms_within_4_Å": {"columns": "the atom (and its neighbours), its distance from the defect in Å, C_Q in MHz in the perfect film in r²SCAN, the same here in r²SCAN, LAK and HSE06, and η here in r²SCAN", "rows": ["Zn 42 (3 O and 1 H, was 4 O) 1.71 18.8 33.8 34.4 34.1 0.44", "O 153 (In2GaZn) 2.60 -3.16 -2.97 -2.82 -3.10 0.68", "Zn 54 (4 O) 2.62 -18.6 -14.0 -14.4 -14.4 0.58", "O 102 (In2Zn2) 2.63 -1.71 1.54 1.42 1.55 0.55", "O 76 (InGaZn) 2.65 5.30 4.46 4.07 4.67 0.58", "O 151 (InZn2) 2.82 5.00 5.81 5.33 6.03 0.08", "O 145 (In2GaZn) 2.85 -2.19 2.41 2.25 2.51 0.53", "Ga 33 (5 O) 2.94 -14.5 -20.2 -20.3 -21.0 0.55", "O 157 (InGa2Zn) 2.95 -1.93 -2.14 -2.05 -2.27 0.75", "O 82 (In2Zn2) 3.15 4.26 4.21 3.98 4.39 0.55", "O 81 (InGaZn2) 3.17 2.22 1.57 1.50 1.60 0.54", "O 125 (In2GaZn) 3.21 2.82 3.05 2.79 3.22 0.27", "Zn 45 (4 O) 3.25 -19.3 -19.0 19.3 -20.0 0.99", "O 84 (In2Ga2) 3.25 1.93 2.07 2.03 2.21 0.27", "O 123 (In2Ga) 3.30 5.66 5.46 5.08 5.69 0.46", "O 80 (InGaZn2) 3.41 1.65 -1.68 -1.58 -1.75 0.56", "Ga 36 (4 O) 3.49 15.2 16.8 16.9 17.6 0.26", "Ga 38 (4 O) 3.60 33.0 30.1 30.2 30.9 0.19", "In 27 (5 O) 3.74 -304 -319 -317 -341 0.19", "In 23 (5 O) 3.75 316 167 164 176 0.09", "Ga 39 (5 O) 3.79 -18.4 -18.6 -18.9 -19.5 0.83", "O 154 (InZn2) 3.83 5.08 4.68 4.41 4.89 0.61", "O 144 (Ga2Zn2) 3.93 1.66 1.49 1.52 1.47 0.13"]}, "run_times": ["r²SCAN ground state, with core levels and field gradients, in VASP, 2 runs (161 atoms): 686 to 782 s each on 16 vCPUs (AMD EPYC, Intel Xeon).", "LAK ground state, with core levels and field gradients, in VASP (161 atoms): 567 s on 16 vCPUs (Intel Xeon).", "HSE06 ground state, with core levels and field gradients, in VASP (161 atoms): 2,491 s on 16 vCPUs (Intel Xeon)."]}